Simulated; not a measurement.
{"formula": "Hf2RhIrBi2", "space_group": "Pm", "property": "refractive index and optical absorption", "method": {"name": "r²SCAN with spin–orbit coupling, by independent particles, with the shift that would give HSE06's gap without the coupling, and without excitons, local fields or phonons", "program": "dft"}, "notes": ["Optical spectrum by independent particles, in the DFT code with r²SCAN and spin–orbit coupling, on the structure that r²SCAN relaxed, without excitons, local fields or phonons. Each transition is smeared by 0.1 eV, which limits how well an onset is placed.", "The remaining notes are on the crystal's structure and ground state.", "The ground state's band edges weren't searched for again with spin–orbit coupling, so its gap with that may be too wide. The ground state's two gaps alone don't show whether spin–orbit coupling has inverted the bands.", "Without spin–orbit coupling, the gap in r²SCAN of a compound of Pb, Bi or Po can be far wider than the real one, as it is in PbTe and Bi₂Te₃."], "caution": "Some of these results are doubtful; see the notes after them.", "structure": {"cell": {"a": 7.838, "b": 4.524, "c": 15.002, "beta": 100.01}, "sites": [["Hf", "1a", 0, 0, 0], ["Hf", "1a", 0.2493, 0, 0.7494], ["Hf", "1a", 0.498, 0, 0.4985], ["Hf", "1a", 0.7487, 0, 0.2492], ["Hf", "1b", 0.2466, 0.5, 0.2482], ["Hf", "1b", 0.4956, 0.5, 0.9982], ["Hf", "1b", 0.7458, 0.5, 0.7485], ["Hf", "1b", 0.9968, 0.5, 0.4984], ["Rh", "1a", 0.4352, 0, 0.3105], ["Rh", "1a", 0.6852, 0, 0.0618], ["Rh", "1a", 0.9348, 0, 0.8116], ["Rh", "1b", 0.9346, 0.5, 0.3106], ["Ir", "1a", 0.1852, 0, 0.5613], ["Ir", "1b", 0.1856, 0.5, 0.0617], ["Ir", "1b", 0.4354, 0.5, 0.8114], ["Ir", "1b", 0.6849, 0.5, 0.5614], ["Bi", "1a", 0.1224, 0, 0.3722], ["Bi", "1a", 0.3764, 0, 0.1248], ["Bi", "1a", 0.6266, 0, 0.8756], ["Bi", "1a", 0.8735, 0, 0.6254], ["Bi", "1b", 0.1188, 0.5, 0.8727], ["Bi", "1b", 0.3718, 0.5, 0.6234], ["Bi", "1b", 0.6217, 0.5, 0.3721], ["Bi", "1b", 0.8694, 0.5, 0.1239]], "relaxed_in": "r²SCAN", "starting_structure": "a calculated one from the Open Quantum Materials Database"}, "values": {"refractive_index_at_589_nm": null, "onset_of_direct_absorption_at_1_per_μm_eV": null}, "ground_state": {"method": "r²SCAN", "program": "dft", "energy_above_hull_meV_per_atom": 0, "magnetic_order": "none"}, "notes_on_the_results": {"notes": ["Since the unshifted direct gap with the coupling is so narrow, none of the figures in these notes is given as a value.", "Every transition is moved up by 0.26 eV, which without the coupling would make the least direct gap 0.40 eV, as in HSE06. The coupling narrows r²SCAN's least direct gap by 0.04 eV, to 0.10 eV, which the shift makes 0.36 eV. It narrows r²SCAN's band gap by 0.04 eV, and the same change turns the 0.40 eV in HSE06 into 0.36 eV.", "Averaged over polarisations, absorption reaches 1 per μm (10⁴ cm⁻¹) at 0.36 eV, which is at the band gap of 0.36 eV, and 10 per μm at 0.36 eV. At 589 nm (2.10 eV) it is 15 per μm. The value at 589 nm is rough: near that height above the edge, a sum on this k-mesh without the coupling is up to 30% off the converged absorption. The absorption that is given below without the coupling is the converged one.", "Up to 7 eV, the mean ε₂, smoothed by 0.1 eV, has a peak of 22 at 3.6 eV.", "With the ions held, the mean permittivity is 33.51 in the static limit, for a long-wave index of 5.79 and a birefringence of 0.056. At 589 nm the mean refractive index is 4.64 (4.59 at 7° from c, 4.64 nearly perpendicular to the bc plane and 4.69 along b), with a birefringence of 0.107. That photon's energy lies above the direct gap, so the index there is the real part of a complex one, and can change fast with the wavelength. The mean index rises by 0.6367 from 656 to 486 nm, for an Abbe number of 5.7, which doesn't count, since the crystal absorbs at or near those wavelengths.", "Sunlight (AM1.5G) offers 67.6 mA/cm² above the band gap of 0.36 eV, of which a film 500 nm thick on a mirror, with no reflection at its front, absorbs 64.2. With only the radiative loss of a perfect absorber with that gap, the film's efficiency would be 7.1%.", "Without the coupling, by the same functional and shift, absorption would reach 1 per μm at 0.40 eV, which is at its band gap of 0.40 eV; at 589 nm the absorption would be 14 per μm and the index 4.36; the film's efficiency would be 9.1%.", "The shift exceeds the unshifted direct gap with the coupling, so the strength of the absorption near the edge is uncertain. The coupling could be strong enough here to have inverted the bands, which this crystal's symmetry wouldn't show. If it has, this isn't an ordinary insulator's spectrum. With the coupling the unshifted direct gap is under 0.15 eV. In this sum one k-point at so narrow a gap stands for its whole cell of the mesh, or is missed, so the absorption near the edge and the permittivity can be out several times over."], "on_the_method": {"known_error": "Our tests don't cover a spectrum that fails its checks."}}, "run_times": {"this_property": ["r²SCAN single point (24 atoms, 18 k-points): 50 s on 4 vCPUs (Intel Xeon).", "HSE06 single point with band energies, 2 runs (24 atoms, 32 k-points): 90 s (bands at 5 k-points) and 3.2 min (bands at 3 k-points) on 32 vCPUs (Intel Xeon).", "r²SCAN+SOC single point with band energies (24 atoms, 36 k-points, with a search for the band edges over many further k-points): 3.0 min on 16 vCPUs (Intel Xeon).", "r²SCAN+SOC ground state and band symmetries (24 atoms, 48 k-points): 29 min on 16 vCPUs (Intel Xeon).", "r²SCAN+SOC single point with independent-particle optics (24 atoms, 32 k-points, 256-point k-mesh for the optics, 822 bands): 61 min on 16 vCPUs (Intel Xeon).", "r²SCAN single point with independent-particle optics, 2 runs (24 atoms, 411 bands): 7.1 min (70 k-points, k·p interpolation between the k-points) and 7.2 min (32 k-points, 256-point k-mesh for the optics) on 16 vCPUs (Intel Xeon).", "Together these used 31 vCPU-hours."]}}